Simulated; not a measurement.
{"film": "amorphous InGaZnO₄ (cooled at 3 K/ps)", "defect": "an oxygen vacancy", "method": "Plane-wave PAW DFT in VASP 6.6.1, with the potentials In_d, Ga_d_GW, Zn, O and H, at 450 eV, in a periodic amorphous cell of about 72 metal atoms, made self-consistent at the one k-point (¼, ¼, ¼). Each run begins with a rough one in PBEsol, which in a charged cell gives a BRMIX warning, as it starts from neutral atoms. Every run is a single point at a structure that r²SCAN relaxed in our DFT code, in a cell that a learned potential had quenched. A defect's structure is a minimum from a search about one site. It needn't be the lowest there, nor its charge the stable one. The cell has one defect for about 100 O, and a uniform background cancels any charge. Its O are matched to the perfect film's by the least movement, which also names any vacant site, and a distance from the defect is from the nearest of that site and its H. r²SCAN and LAK are meta-GGAs, and HSE06 is a screened hybrid. A shift is a core electron's binding energy, as XPS sees it, less its element's mean in the perfect cell. An initial-state shift has no hole, and is that of the depth of r²SCAN's 1s level, for the metals too. A shift with the hole comes from the cost in total energy of taking an electron from one atom's O 1s, In 3d, Ga 2p or Zn 2p shell and out of the cell, while the valence electrons relax, without spin, and the atoms and the other core electrons are held. That cost less the 1s level's depth is set against its mean over eight O, or two atoms of that metal, drawn at random from the perfect cell, and the difference is added to the initial-state shift. A defect's cell is aligned with the perfect one on the levels of the half of the atoms that lie furthest from the defect. The atoms described are any hydroxyl's O, the nearest metal to any H on metal and, where electrons are trapped, the nearby metal or pair of metals whose spheres gain most s electrons in r²SCAN. Beside an H, those must also match the metals that hold the electrons in our DFT code. If that leaves no O or no metal, the most changed one is added, which is that within 4 Å whose 1s level the defect moves most, up or down. In, Ga and Zn count as bonded to O within 2.65, 2.35 and 2.5 Å, and to H within 2.45, 2.2 and 2.25, and H to O within 1.3.", "film's_making": "The film is modelled by 8 cubic, periodic and stoichiometric cells of 168 atoms, with no surface and no hydrogen of their own. A learned potential cooled each from a melt, at 3 K/ps from 1,900 to 700 K, at no pressure. r²SCAN relaxed the cells to zero pressure, though a cube keeps a shear stress of about 1 GPa, and aged them: it put a vacancy (neutral, and +2) or a proton at each O, or a hydride beside each metal atom, relaxed, undid that and relaxed again, and kept any form that was over 0.04 eV lower with no O–O or metal–metal bond. A wider search can still find lower ones. A sputtered or ALD film isn't made so, and its structure may differ.", "known_errors": "An initial-state shift can have the wrong sign beside a defect: in our first 450 or so defects, r²SCAN's hole added 0.4 to 1.0 eV at a hydroxyl, and took 0.3 to 1.0 eV from a metal with trapped electrons, 0.2 ± 0.1 from a hydride's metal and 0.1 ± 0.2 from an O beside a vacancy. Beside a charged defect that was alone, with no free carriers, the shifts would be roughly 0.2 eV higher for each positive charge and lower for each negative one, which can be 100% of them, and that isn't added. The few drawn atoms leave the zero of the shifts with a hole unsure by about 0.04 eV, or 8% of a shift of 0.5 eV. In five defects' cells, a cutoff of 600 eV or four k-points moved r²SCAN's shifts by at most 0.01 eV, or 2% of their mean size. Between gases, such shifts were within about 5% of those of PySCF with all electrons, though each metal had only two or three gases. No larger cell was tried, and no second code has repeated a film.", "lab_check": "Against hydroxyls' measured O 1s shifts in eight crystalline hydroxides and oxyhydroxides, r²SCAN's were 14% (0.16 eV) off on average, mostly too small, which passes our bar of 25%. LAK's and HSE06's were 12% off. In amorphous InGaZnO₄, ZnGa₂O₄ and ZnAl₂O₄, seven separations of O 1s from a metal's line, less the same in that metal's own oxide, were 92% (0.23 eV) off in r²SCAN, which misses that bar, though the sources themselves scatter by 0.1 to 0.3 eV. The shifts of metal–metal bonds in GaSe and InSe had the right sign and were 33% too small, but are too few for a test. No shift at a vacancy or a hydride was checked.", "series": "XPS shifts: oxygen vacancies in amorphous InGaZnO₄ (cooled at 3 K/ps)", "cell": {"name": "cell 1, site 100", "atoms_with_no_defect": "In24 Ga24 Zn24 O96", "side_Å": 12.86, "film's_density_g/cm³": 5.88}, "charge": "+2", "metals_about_the_vacant_site_in_the_perfect_film": "Ga3", "atoms_within_4_Å_of_the_defect_or_described_below,_by_their_numbers_in_this_cell,_xyz_in_Å": "the vacant site: 0.00 0.00 0.00; O 129: 1.21 -0.21 0.80; Ga 45: 1.08 -0.36 -1.21; O 91: 0.01 1.26 -1.20; Ga 24: -1.23 1.73 0.28; Ga 46: 1.43 -2.04 1.05; Ga 47: 1.42 1.16 2.01; O 137: -0.14 -1.02 -2.54; O 131: -2.60 0.77 -0.88; O 120: 1.91 -2.07 -0.77; O 126: 0.24 2.50 1.54; O 81: -2.03 1.34 1.90; O 138: -0.12 -2.97 0.94; In 12: -1.55 0.67 -2.78; O 136: 2.45 0.46 -2.25; Zn 68: -1.79 -2.45 1.81; In 10: 1.51 2.47 -2.34; O 124: 0.64 0.60 3.64; O 115: -1.31 3.52 -0.44; Zn 56: -3.61 -0.91 -0.71; O 85: -3.35 -1.53 1.10; In 6: -0.99 -2.91 -2.43; O 114: 2.08 3.37 -0.57", "about_this_form": ["A wider search in r²SCAN has since found a lower form at this site and charge.", "The film doesn't go back once this defect is undone, so its changes include a lasting rearrangement."], "atoms": [{"line": "O 1s of atom 91", "is": "the most changed O within 4 Å", "neighbours_(and_how_many_O_each_metal_has)": "Ga at 1.94 Å (5 O), Ga at 1.99 Å (5 O), In at 2.24 Å (5 O), In at 2.30 Å (6 O)", "from_the_defect_Å": 1.74, "in_the_perfect_film": "Ga at 1.94 Å (5 O), In at 2.16 Å (5 O), In at 2.16 Å (6 O), Ga at 2.31 Å (5 O)", "moved_from_there_Å": 1.03, "initial-state_shift_in_r²SCAN_eV": 0.13, "of_which_the_change_from_the_perfect_film_eV": 0.61, "shift_with_the_hole_eV": {"r²SCAN": 0.01, "LAK": 0.02, "HSE06": 0.05}}, {"line": "In 3d of atom 6", "is": "the most changed metal within 4 Å", "neighbours": "O at 2.04, 2.07, 2.11 and 2.11 Å; nearest metal Zn at 3.16 Å", "from_the_defect_Å": 3.92, "in_the_perfect_film": "O at 2.06, 2.07, 2.11 and 2.13 Å; nearest metal Ga at 3.15 Å", "moved_from_there_Å": 0.23, "initial-state_shift_in_r²SCAN_eV": 0.32, "of_which_the_change_from_the_perfect_film_eV": -0.35, "shift_with_the_hole_eV": {"r²SCAN": 0.24, "LAK": 0.22, "HSE06": 0.26}}], "other_atoms_within_4_Å": {"columns": "the atom (and its neighbours), its distance from the defect in Å, its initial-state shift in r²SCAN, and the change in that from the perfect film, in eV", "rows": ["O 129 (Ga3, was Ga2Zn) 1.46 0.55 0.32", "Ga 45 (5 O) 1.66 0.45 0.13", "Ga 24 (5 O) 2.14 0.11 0.02", "Ga 46 (4 O) 2.71 0.15 0.09", "Ga 47 (4 O) 2.72 0.02 0.06", "O 137 (In3Ga) 2.75 0.63 -0.24", "O 131 (InGaZn2) 2.85 0.10 -0.07", "O 120 (Ga3) 2.92 0.20 -0.01", "O 126 (InGa2Zn) 2.95 -0.15 -0.07", "O 81 (In2Ga) 3.08 -0.79 0.07", "O 138 (InGaZn) 3.12 0.01 -0.17", "In 12 (6 O) 3.25 -0.14 0.12", "O 136 (InGa2, was In2Ga2) 3.35 0.71 -0.01", "Zn 68 (4 O) 3.54 -0.64 -0.06", "In 10 (5 O) 3.73 0.05 0.04", "O 124 (InGaZn2) 3.75 0.28 0.02", "O 115 (InGa2Zn) 3.78 0.21 -0.18", "Zn 56 (4 O) 3.79 -0.12 0.07", "O 85 (InGaZn2, was GaZn2) 3.85 -0.12 0.15", "O 114 (In2Zn) 4.00 -0.51 -0.27"]}, "initial-state_shifts_in_r²SCAN_of_the_cell's_95_O": {"mean_change_from_the_perfect_film_of_the_13_within_4_Å_eV": 0.01, "greatest_eV": {"here": 0.74, "at_the_same_sites_in_the_perfect_film": 0.87}, "number_over_+0.8_eV": {"here": 0, "at_the_same_sites_in_the_perfect_film": 1}}, "rough_addition_to_the_shifts_beside_the_defect_if_it_were_alone,_with_no_background_or_free_carriers,_as_a_point_charge_in_the_film's_calculated_static_permittivity_eV": 0.41, "mean_seconds_for_one_hole_on_16_vCPUs,_with_the_last_two_starting_from_r²SCAN's_orbitals": {"the start in PBEsol": 342, "r²SCAN": 442, "LAK": 468, "HSE06": 2730}, "run_times": ["r²SCAN ground state, with core levels and field gradients, in VASP, 2 runs (167 to 168 atoms): 471 to 709 s each on 16 vCPUs (AMD EPYC, Intel Xeon).", "single points with a core hole in r²SCAN, then LAK, then HSE06, in VASP, 2 runs (167 atoms): 3,838 to 4,129 s each on 16 vCPUs (AMD EPYC).", "LAK ground state, with core levels and field gradients, in VASP (167 atoms): 875 s on 16 vCPUs (Intel Xeon).", "HSE06 ground state, with core levels and field gradients, in VASP (167 atoms): 3,867 s on 16 vCPUs (AMD EPYC)."]}